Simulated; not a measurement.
{"formula": "SrAlSiH", "space_group": "P3m1", "property": "lattice thermal conductivity", "of": {"temperature_K": 600}, "method": {"name": "the phonons' Boltzmann equation with three-phonon, four-phonon and isotope scattering, and wave-like tunnelling between branches, on forces from r²SCAN", "program": "The DFT code, phono3py 4.13 and FourPhonon 1.3, with our own scripts for the force constants", "known_error": "In our test of r²SCAN near 300 K on 44 crystals that are bonded in three dimensions, it lay typically 13% above single crystals' measured values and 50% above polycrystals', and one in ten was off by a factor of 2. None of those was a metal or a magnet, or held hydrogen."}, "notes": ["The crystal is taken as perfectly ordered, and any mixing of its elements on one kind of site, as in a solid solution, would usually lower the conductivity, and greatly if their masses differ widely.", "The conductivity is a mean over directions, for the perfect lattice as it is at 0 K, whether or not that survives to this temperature.", "The force constants were fitted to the forces in 150 randomly displaced supercells, with Born charges found by perturbation theory with r²SCAN.", "The strongest bonds set the cubic forces' share, which says little of a loosely held atom.", "The carriers' medians are weighted by the heat that each mode carries, and that of the free path needn't be the product of the other two. These medians follow whichever modes still carry the heat, so more scattering can raise them.", "Branches are counted from the lowest at each wavevector.", "The phonons' mesh has 3,757 wavevectors, and a listed mode's share of the heat is that of all its equivalent wavevectors together. The modes nearest Γ also stand for the longer waves that the mesh misses, so their shares, and those of the lowest frequencies, depend on the mesh.", "Tunnelling between branches is in the conductivity, and is left out of the shares of the heat and of the medians.", "Hydrogen's zero-point motion is large, and its effect on the force constants is left out. In our test, r²SCAN gave LiH 1.5 times its measured conductivity, and NaH 3 times a pressed pellet's.", "Wavevectors q are in the reciprocal axes of the conventional cell."], "values": {"conductivity_W_per_m_K": 4.5, "conductivity_by_axis_W_per_m_K": {"a": 5.2, "b": 5.2, "c": 3.1}, "isotopically_pure_conductivity_W_per_m_K": 4.5, "conductivity_in_100_nm_grains_W_per_m_K": 3.4, "conductivity_by_axis_within_one_100_nm_grain_W_per_m_K": {"a": 4.0, "b": 4.0, "c": 2.1}, "frequency_below_which_heat_is_carried_in_100_nm_grains_cm-1": {"50%": 93, "90%": 301}, "percent_of_heat_by_the_lowest_three_branches_in_100_nm_grains": 64, "lattice_thermal_diffusivity_mm2_per_s": 2.3, "isochoric_heat_capacity_MJ_per_m3_K": 1.92, "heat_carriers": {"median_free_path_nm": 14, "median_speed_km_per_s": 3.0, "median_lifetime_ps": 5.2, "percent_of_heat_capacity_that_carries_half_the_heat": 1.9}, "frequency_below_which_heat_is_carried_cm-1": {"50%": 80, "90%": 271}, "percent_of_heat_by_frequency_cm-1": {"0 to 50": 33, "50 to 100": 32, "100 to 150": 8, "150 to 200": 13, "200 to 250": 3, "250 to 300": 3, "300 to 350": 2, "350 to 400": 4, "over 400": 2}, "percent_of_heat_by_branch": {"1": 22, "2": 22, "3": 28, "4": 2, "5": 9, "6": 6, "7 to 12": 10}, "modes_that_carry_the_most_heat": [{"branch": 3, "at": "q = (1/17, 0, 0)", "equivalent_wavevectors": 6, "frequency_cm-1": 37, "speed_km_per_s": 6.7, "lifetime_ps": 42, "percent_of_heat": 6.7}, {"branch": 3, "at": "q = (1/17, 0, 1/13)", "equivalent_wavevectors": 6, "frequency_cm-1": 41, "speed_km_per_s": 5.5, "lifetime_ps": 33, "percent_of_heat": 3.0}, {"branch": 2, "at": "q = (1/17, 0, 0)", "equivalent_wavevectors": 6, "frequency_cm-1": 22, "speed_km_per_s": 4.1, "lifetime_ps": 34, "percent_of_heat": 2.0}, {"branch": 3, "at": "q = (0, 0, 1/13)", "equivalent_wavevectors": 2, "frequency_cm-1": 25, "speed_km_per_s": 4.8, "lifetime_ps": 58, "percent_of_heat": 1.7}, {"branch": 2, "at": "q = (0, 1/17, 1/13)", "equivalent_wavevectors": 6, "frequency_cm-1": 24, "speed_km_per_s": 3.2, "lifetime_ps": 50, "percent_of_heat": 1.6}, {"branch": 2, "at": "q = (1/17, 1/17, 1/13)", "equivalent_wavevectors": 12, "frequency_cm-1": 42, "speed_km_per_s": 4.2, "lifetime_ps": 18, "percent_of_heat": 1.6}, {"branch": 1, "at": "q = (1/17, 1/17, 1/13)", "equivalent_wavevectors": 12, "frequency_cm-1": 35, "speed_km_per_s": 3.3, "lifetime_ps": 25, "percent_of_heat": 1.4}, {"branch": 1, "at": "q = (1/17, 0, 1/13)", "equivalent_wavevectors": 6, "frequency_cm-1": 26, "speed_km_per_s": 3.5, "lifetime_ps": 33, "percent_of_heat": 1.3}], "heat_capacity_weighted_anharmonic_linewidth_percent_of_frequency": 2.8, "that_linewidth_without_four_phonon_scattering_percent": 1.4, "cubic_forces_at_classical_thermal_displacements_percent_of_harmonic": 27, "four_phonon_percent_of_heat_carrying_phonons_scattering": 14, "tunnelling_percent_of_conductivity": 2}, "structure": {"cell": {"a": 4.217, "c": 4.973}, "sites": [["Sr", "1a", 0, 0, 0], ["Al", "1b", "1/3", "2/3", 0.459], ["Si", "1c", "2/3", "1/3", 0.5534], ["H", "1b", "1/3", "2/3", 0.1099]], "relaxed_in": "r²SCAN", "starting_structure": "a calculated one from the Materials Project"}, "ground_state": {"method": "r²SCAN", "program": "dft", "energy_above_hull_meV_per_atom": 0, "magnetic_order": "none"}, "notes_on_the_results": {"notes": ["The conductivity would be 1% lower in the relaxation-time approximation.", "Our own correction for the longest sound waves, which phono3py's mesh samples poorly, gives 9% of the conductivity.", "The grains' walls are taken to scatter every phonon. The conductivity in grains includes 0.11 W/(m K) of tunnelling, which was calculated again with the walls' scattering added to the modes' widths. The values by axis within one grain include tunnelling.", "No value is given without four-phonon scattering, since it came out over three times as high or unphysical, as can happen where a mode has almost no three-phonon decay on the mesh.", "By the fitted force constants, the lowest optical mode at Γ is 151 cm⁻¹, moving the atoms mostly perpendicular to c, with 39% of its kinetic energy on Sr, 32% on Si and 29% on Al; and the lowest mode of the waves that double the cell, at L, is 91 cm⁻¹, moving the atoms mostly along c, with 89% of its kinetic energy on Sr. A mode can be low because its atoms are heavy, so these shares needn't show which atom is held most loosely.", "A separate calculation of its harmonic spectrum, by frozen waves, found no imaginary mode at its own wavevectors.", "The remaining notes are on the crystal's structure and ground state.", "At its size, the gap in r²SCAN is typically 20 to 40% too narrow, by our tests, and can be under half the real one."]}, "run_times": {"this_property": ["Drawing of randomly displaced supercells: 1 s on 4 vCPUs (Intel Xeon).", "r²SCAN single point, 148 runs: from 6 s (16 atoms, 18 k-points) to 17 s (32 atoms, 12 k-points) on 4 vCPUs (AMD EPYC), summing to 28 min.", "r²SCAN single point, 6 runs (32 atoms): from 6 s (18 k-points) to 14 s (36 k-points) on 16 vCPUs (AMD EPYC), summing to 64 s.", "r²SCAN DFPT permittivity and Born charges with their ground state (4 atoms, 448 k-points, further k-points of its own for the field's response): 34 s on 4 vCPUs (AMD EPYC).", "phono3py and FourPhonon, phonon Boltzmann transport with three-phonon scattering and randomly sampled four-phonon processes, after a fit of force constants to given forces (4 atoms, 3,757 three-phonon q-points): 2.7 min on 16 vCPUs (AMD EPYC).", "Together these used 2.9 vCPU-hours."]}}